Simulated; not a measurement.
{"formula": "Ba2RuIr3O12", "space_group": "Cm", "property": "magnetic ground state among collinear orders", "method": {"name": "r²SCAN", "program": "The DFT code, and the DFT code for spin–orbit coupling, in r²SCAN's locally collinear form", "known_error": "On oxides and halides that come out as metals without a U in our tests, it told rightly whether a magnet has a net moment or is an antiferromagnet in 25 of 44, and gave moments to 32 of 38 that have no magnetic order. Its competing phases and elements may have used any of our builds. Put on one zero, their energies agreed within 0.13 meV per atom in nine of ten, but about one magnetic run in fifty ended in another state."}, "notes": ["The moments are spins alone, and a site's is that within a sphere whose radius is about 0.4 of its atom's shortest bond. That holds only a third to three quarters of a 4d or 5d ion's spin.", "A label such as Ir1 counts that element's sites, in the structure's order.", "The values with spin–orbit coupling rest on a further run, with no atom moved and the spins started along c. All the others leave it out.", "Without a U, r²SCAN can turn an insulating oxide or halide with moments into a metal.", "The magnetic orders were compared without spin–orbit coupling, which is strong on Ru and Ir, and can change which is lowest.", "r²SCAN can give a metal moments that are too large, or that the real one lacks, and can choose the wrong order."], "caution": "Some of these results are doubtful; see the notes after them.", "structure": {"cell": {"a": 12.342, "b": 7.058, "c": 7.116, "beta": 125.01}, "sites": [["Ba", "2a", 0, 0, 0], ["Ba", "2a", 0.246, 0, 0.7615], ["Ru", "2a", 0.579, 0, 0.7693], ["Ir", "2a", 0.5805, 0, 0.2739], ["Ir", "4b", 0.3298, 0.2529, 0.2772], ["O", "2a", 0.2548, 0, 0.1774], ["O", "2a", 0.5045, 0, 0.9489], ["O", "2a", 0.6469, 0, 0.5878], ["O", "2a", 0.9039, 0, 0.3703], ["O", "4b", 0.197, 0.285, 0.3395], ["O", "4b", 0.2051, 0.3046, 0.9529], ["O", "4b", 0.4493, 0.2043, 0.182], ["O", "4b", 0.4555, 0.1966, 0.596]], "relaxed_in": "r²SCAN", "starting_structure": "a calculated one from the Alexandria database"}, "values": {"magnetic_order": "antiferromagnetic", "kind_of_order_is_decided_in_this_method": true, "net_moment_μB_per_formula_unit": 0.0, "site_moments_μB": {"Ru": [1.23, -1.23], "Ir1": [0.59, -0.59], "Ir2": [0.36, -0.36], "O3": [0.04, -0.04], "O2": [0.13, -0.13], "O7": [0.07, -0.07], "O4": [0.07, -0.07]}, "with_spin_orbit": {"sizes_of_spin_moments_μB": {"Ru": 1.21, "Ir": {"from": 0.3, "to": 0.5}}}, "without_it_on_the_same_k_points": {"sizes_of_spin_moments_μB": {"Ru": 1.24, "Ir": {"from": 0.38, "to": 0.61}}}, "list_of_orders_from_another_structure_or_filling": [{"order": "Ir opposed to Ru (spins opposed in none of the Ir–Ir pairs at 3.52 Å, all of the Ir–Ru pairs at 3.54 Å and none of the Ir–Ir pairs at 6.09 Å)", "energy_meV_per_magnetic_atom": 0}, {"order": "the ground state's order (spins opposed in 1/3 of the Ir–Ir pairs at 3.52 Å, 5/6 of the Ir–Ru pairs at 3.54 Å and 2/3 of the Ir–Ir pairs at 6.09 Å)", "energy_meV_per_magnetic_atom": 36}, {"order": "spins opposed in 2/3 of the Ir–Ir pairs at 3.52 Å, half of the Ir–Ru pairs at 3.54 Å and 2/3 of the Ir–Ir pairs at 6.09 Å (0.6 μB on Ir)", "energy_meV_per_magnetic_atom": 56}]}, "ground_state": {"method": "r²SCAN", "program": "The DFT code, and the DFT code for spin–orbit coupling, in r²SCAN's locally collinear form", "energy_above_hull_meV_per_atom": 54}, "notes_on_the_results": {"notes": ["By their coarse meshes of k-points, the list's energies can be several meV off.", "The runs in the list of orders had another structure, spin state or filling of the orbitals than the ground state, so their energies don't measure the coupling of its spins.", "The crystal's relaxation began in space group R-3m with 18 atoms in the primitive cell, and didn't keep that symmetry.", "Spins are opposed in all of the Ir1–Ru pairs at 3.54 Å and in none at 3.58 Å.", "This is the lowest state found from ten collinear starts. The list's distances and energies, per magnetic atom, are from rougher runs with fewer k-points, on the structure to which parallel spins first relaxed. With the two compared states relaxed and with the full k-points, this state lies 8.9 meV per magnetic atom below the state that parallel spins led to. The order that is lowest in the list ends 8.9 meV per magnetic atom above this one. Some spins of a parallel start turned over by themselves, so there is no relaxed parallel state to compare with. The list leaves out further states, from +73 up. The atoms that count as magnetic here are all of the Ru and 1/3 of the Ir.", "This order ends lower than in the list, after a relaxation that strains the crystal by up to 1.4% and shifts atoms by up to 0.73 Å.", "The state that parallel spins led to gains 31 meV per magnetic atom by a distortion that changes the crystal's symmetry, to which an opposed order led, and the comparison allows for that.", "The spins' common axis was held where it started, and another may be lower in energy.", "With spin–orbit coupling, Ir's spin density can point many ways within each atom, and r²SCAN has no unique form for that. The run with it takes the locally collinear form, which follows the spin's direction at each point. The gap and Ir's spin can depend strongly on that choice, and on the code. The projected form, which is the DFT code's default and takes only the spin along one axis, tends to give narrower gaps, and the multicollinear form wider ones. None is known to be the most accurate.", "The integral of the spin density's size, whatever its direction, is 4.27 μB per formula unit with the coupling and 4.72 without it."]}}